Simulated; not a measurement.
{"formula": "Ti3SiC2", "space_group": "P6_3/mmc", "property": "sound speeds, the Debye temperature, and rough estimates of the thermal conductivity", "method": {"name": "Christoffel's equation for sound, starting from the crystal as relaxed in r²SCAN", "program": "dft", "run_in": "r²SCAN", "by_quantity": ["Debye temperature, longitudinal speed of sound, transverse speed of sound: r²SCAN, from the elastic constants"], "in_general": "The elastic constants, from strained cells in the ground state's own method, give the speeds and the Debye temperature. Cahill's model gives the conductivity of a glass, and Slack's formula a rough one for the crystal, with no scattering calculated and the anharmonicity guessed from Poisson's ratio. In our test on 51 measured crystals, with r²SCAN's elastic constants, Slack's was typically off by a factor of 2.6, either way. The ground state's own program gives the stresses. Our own scripts fit the elastic constants to them, and apply the published formulas."}, "values": {"longitudinal_sound_speed_of_a_polycrystal_in_km/s": 9.31, "shear_sound_speed_of_a_polycrystal_in_km/s": 5.73, "Debye_mean_of_the_sound_speeds_in_km/s": 6.32, "highest_sound_speed_in_any_direction_in_km/s": 9.42, "lowest_sound_speed_in_any_direction_in_km/s": 5.5, "acoustic_impedance_of_a_polycrystal_in_MRayl": 42.0, "Debye_temperature_from_the_elastic_constants_in_K": 821, "least_lattice_thermal_conductivity_at_300_K_by_Cahill's_model_in_W/(m_K)": 1.52, "lattice_thermal_conductivity_at_300_K_by_Slack's_formula_in_W/(m_K)": null}, "structure": {"cell": {"a": 3.067, "c": 17.68}, "sites": [["Ti", "2a", 0, 0, 0], ["Ti", "4f", "1/3", "2/3", 0.1349], ["Si", "2b", 0, 0, 0.25], ["C", "4f", "1/3", "2/3", 0.5725]], "relaxed_in": "r²SCAN", "starting_structure": "a measured one from the Crystallography Open Database"}, "notes_on_the_results": {"notes": ["Sound, from the elastic constants by the DFT code's r²SCAN: in a polycrystal 9.31 km/s lengthwise and 5.73 in shear, from a bulk modulus of 194 GPa, a shear modulus of 148 GPa and a density of 4.51 g/cm³. Its acoustic impedance is 42.0 MRayl.", "The three waves' speeds in km/s are 9.21, 5.92 and 5.68 along a; 9.10, 5.92 and 5.92 along c. Over all directions they range from 5.50 to 9.42.", "Debye temperature: 821 K, from a mean speed of 6.32 km/s, which is over the single crystal's directions and weights the slowest waves most.", "Cahill's model gives 1.52 W/(m K) at 300 K for the conductivity that its lattice would have as a glass, which is roughly the least that it could have.", "In r²SCAN it is a metal, whose electrons carry and scatter heat, so Slack's estimate is left out."]}, "run_times": {"this_calculation": ["r²SCAN relaxation in a fixed cell for the elastic constants, 4 runs (12 atoms, 1,936 k-points): from 19 s (4 steps) to 3.2 min (5 steps) on 16 vCPUs, summing to 5.3 min."]}}